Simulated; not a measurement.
{"formula": "Hf6CoTe2", "space_group": "P-62m", "property": "phonon-limited electrical resistivity", "method": {"name": "An attempt at harmonic phonons and their coupling to the electrons by linear response in r²SCAN, without spin–orbit coupling, and then at the Boltzmann equation, whose result our own script scales to the converged plasma energy", "program": "dft", "known_error": "In our tests it gave 0.35 to 1.6 times the measured resistivities of 37 compounds, and typically 0.85 times."}, "notes": ["The DFT code relaxed the crystal again in r²SCAN, where its volume is the same. Linear response gave its harmonic phonons and their coupling to the electrons, on a mesh that stands for a supercell 14 Å wide. The electrons' smearing of 0.4 eV, with which the phonons were calculated, can hide a weak charge-density wave. For the sums over the Fermi surface, the phonons and their coupling were interpolated onto a much denser mesh."], "caution": "Some of these results are doubtful; see the notes after them.", "values": {"resistivity_300K_microohm_cm": null}, "structure": {"cell": {"a": 7.68, "c": 3.576}, "sites": [["Hf", "3f", 0.4014, 0, 0], ["Hf", "3g", 0.7626, 0, 0.5], ["Co", "1a", 0, 0, 0], ["Te", "2d", "1/3", "2/3", 0.5]], "relaxed_in": "r²SCAN", "starting_structure": "a calculated one from the Alexandria database"}, "ground_state": {"method": "r²SCAN", "program": "dft", "energy_above_hull_meV_per_atom": 6, "magnetic_order": "antiferromagnetic", "kind_of_order_is_decided_in_this_method": false}, "notes_on_the_results": {"notes": ["No value is given. The ground state has moments, which a run in PBEsol didn't keep, and this calculation is of the crystal without them.", "The run's numbers follow all the same. They may be far off.", "By the Boltzmann equation, phonons give a perfect crystal 49.9 μΩ cm at 300 K, as the inverse of its mean conductivity. It is 274 in the plane of a and b, and 18.9 along c.", "Carriers, in r²SCAN: a plasma energy of 3.36 eV, 0.49 states per eV per atom at the Fermi level, and a root mean square speed of 0.42 × 10⁶ m/s. The plasma energy is a root mean square over directions. It is 1.32 in the plane of a and b, and 5.50 along c.", "Scattering: λ = 0.43, and λ_tr = 0.51 with each collision counted by how much it turns the current. Half of λ_tr comes from phonons under 11.4 meV. The lifetime, by Drude's formula, is 8.71 fs.", "In μΩ cm, the resistivity is 1207 λ_tr over the square of the plasma energy in eV, times 0.98 for how fully 300 K excites the phonons, and times 0.94 for the rest: the current favours the states that scatter least, and the bands change within kT of the Fermi level. With only the temperature and the phonons' excitation changed, as in Ziman's formula, it rises by 0.349% per K at 300 K, and falls to 9.66 μΩ cm at 77 K, where that formula errs high. Half of the resistivity at 77 K comes from phonons under 10.0 meV.", "The mean free path, weighted by the current, is 4.11 nm. A square wire 8 nm wide along c, the best of three directions at right angles, would have 22.3 μΩ cm, if its walls scatter every electron diffusely. Wires in other directions may differ: in our two tests on cubic metals, they gave up to 7% more in NiAl, and about twice as much in ReO₃.", "By Drude's formula, the resistivity is scaled from the plasma energy on the Fermi surface's mesh to the converged one. The mean free path isn't scaled, and its change with the mesh isn't given. With an eighth of the points on the mesh for the Fermi surface, the resistivity comes out 2% lower, and the wire's differs by 2%. The full mesh's density of states is within 3% of the converged one. The phonons' own mesh wasn't refined.", "The remaining notes are on the crystal's structure and ground state.", "The magnetic order is undecided, since the lowest states are too close to rank with confidence. DFT often gives a metal weak moments that the real one lacks, so this one's may not be real."]}, "run_times": {"this_property": ["r²SCAN single point, 2 runs (9 atoms): 10 s (63 k-points) and 55 s (686 k-points) on 4 vCPUs (Intel Xeon).", "r²SCAN relaxation (9 atoms, 275 k-points, 2 steps): 27 s on 4 vCPUs (Intel Xeon).", "r²SCAN DFPT electron–phonon coupling with its ground state, Boltzmann resistivity and Eliashberg equations (9 atoms, 128 k-points, 16-point q-mesh, 3,456-point fine k- and q-mesh): 14 min on 60 vCPUs (Intel Xeon).", "Together these used 14 vCPU-hours."]}}